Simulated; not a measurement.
{"formula": "LaRh6Ge3As", "space_group": "P-6m2", "property": "plasma frequency and Fermi velocity", "method": {"name": "r²SCAN", "program": "The DFT code and BoltzTraP2 26.3.1", "known_error": "In our tests on 28 metals, its plasma frequencies missed the measured ones by 13% in the median and were mostly too high, most of all in the magnets Fe and FeSn, at 1.7 and 2.6 times the measured."}, "notes": ["BoltzTraP2 interpolated the bands from 108 irreducible k-points. The sums over the Fermi surface are at 300 K, without spin–orbit coupling. The plasma frequency is Drude's, unscreened. All electrons are taken to have one mean free path λ, which isn't calculated. Correlations that make electrons heavier are left out."], "structure": {"cell": {"a": 7.175, "c": 3.894}, "sites": [["La", "1a", 0, 0, 0], ["Rh", "3j", 0.5319, 0.4681, 0], ["Rh", "3k", 0.2014, 0.7986, 0.5], ["Ge", "3k", 0.8012, 0.1988, 0.5], ["As", "1c", "1/3", "2/3", 0]], "relaxed_in": "r²SCAN", "starting_structure": "a calculated one from the Open Quantum Materials Database"}, "values": {"plasma_frequency_eV": 3.25, "rms_fermi_velocity_1e5_m_per_s": 4.61, "resistivity_times_mean_free_path_1e-16_ohm_m2": 22.3, "lowest_plasma_frequency_eV": 3.04, "highest_plasma_frequency_eV": 3.62, "resistivity_times_mean_free_path_along_best_axis_1e-16_ohm_m2": 18.6, "resistivity_times_mean_free_path_along_worst_axis_1e-16_ohm_m2": 24.7}, "ground_state": {"method": "r²SCAN", "program": "dft", "energy_above_hull_meV_per_atom": 8, "magnetic_order": "none"}, "notes_on_the_results": {"notes": ["The plasma frequency is 3.04 eV in the ab plane and 3.62 along c, with a root mean square of 3.25. On their own k-mesh, these sums have 0.30 states per eV and atom at the Fermi level.", "The resistivity times λ is 24.7 × 10⁻¹⁶ Ω m² in the ab plane and 18.6 along c, with a harmonic mean of 22.3."]}, "run_times": {"this_property": ["r²SCAN single point with band energies (11 atoms, 360 k-points, bands at 56 k-points): 28 s on 4 vCPUs (AMD EPYC).", "r²SCAN single point with band energies, 2 runs (11 atoms, 360 k-points): 12 s (bands at 108 k-points) and 28 s (bands at 320 k-points) on 16 vCPUs (AMD EPYC).", "BoltzTraP2, band interpolation and Boltzmann transport, 2 runs (11 atoms, 6 bands): 3 s (56 irreducible k-points) and 3 s (108 irreducible k-points) on 4 vCPUs (AMD EPYC).", "Together these used 13 vCPU-minutes."]}}